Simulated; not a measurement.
{"formula": "MoNiPt2", "space_group": "Pmmm", "property": "orbital make-up of the electronic states", "method": {"name": "r²SCAN, with Löwdin's projections of the states", "program": "our DFT code", "known_error": "In our tests on 61 crystals, our DFT code and VASP agreed within 0.05 eV on a centre and 1 point on a share nine times in ten, but another choice of orbitals often changes a share by 10 to 60% of itself, and typically moves a centre by 0.1 eV, or by 0.3 for an early metal's d and 0.7 for a metal's p."}, "notes": ["Our DFT code projects the states on free atoms' orbitals, made orthogonal by Löwdin's method, and our own script averages over energy, so counts and shares are approximate.", "A shell's centre is the mean energy of the middle 80% of its filled states, over all its element's atoms, and its marks are the means around their 10% and 90% points. Its count includes its share of the bonds, so a formally empty shell has one too.", "Energies are from the Fermi level, and states are counted down to −12 eV, or −17 for Mo 4d. A shell may have gaps between its marks, so its centre is a mean and needn't be a level. Weight in a distant band can pull a mark far out, and the centre too.", "Densities of states are of both spins, and are converged to about 5%, except beside narrow peaks and in dips. Those at the Fermi level are averaged over about 0.1 eV, so beside a steep edge they take in its tail.", "The rest of the states lies in shells that aren't named, such as most elements' outer s, or in no orbital, as between the atoms. Most metals' empty p shells aren't projected on, so their neighbours' counts and shares take in part of that weight.", "These states are calculated without spin–orbit coupling, which would split Pt 5d."], "values": {"filled_shells": {"Mo 4d": {"electrons_per_atom": 5.2, "centre_eV": -3.28, "lower_mark_eV": -6.4, "upper_mark_eV": -0.6}, "Ni 3d": {"electrons_per_atom": 8.8, "centre_eV": -1.55, "lower_mark_eV": -3.7, "upper_mark_eV": -0.5}, "Pt 5d": {"electrons_per_atom": 8.8, "centre_eV": -4.34, "lower_mark_eV": -6.4, "upper_mark_eV": -1.7}}, "states_at_the_fermi_level_per_eV_per_atom": 0.73, "mean_states_per_eV_per_atom_in_ranges_from_the_fermi_level": {"−1.5 to 0 eV": 1.23, "−0.3 to 0 eV": 0.8, "0 to 0.3 eV": 0.74, "0 to 1.5 eV": 0.81}, "shares_at_the_fermi_level_percent": {"Mo 4d": 34, "Ni 3d": 32, "Pt 5d": 26, "the rest": 8}, "states_at_the_fermi_level_per_eV_per_atom_of_its_element": {"Mo 4d": 0.99, "Ni 3d": 0.93, "Pt 5d": 0.38}}, "structure": {"cell": {"a": 2.728, "b": 3.862, "c": 5.345}, "sites": [["Mo", "1a", 0, 0, 0], ["Ni", "1c", 0, 0, 0.5], ["Pt", "2t", 0.5, 0.5, 0.2538]], "relaxed_in": "r²SCAN", "starting_structure": "a calculated one from the Alexandria database"}, "ground_state": {"method": "r²SCAN", "program": "our DFT code", "energy_above_hull_meV_per_atom": 47, "magnetic_order": "none"}, "notes_on_the_results": {"notes": ["Within 1.5 eV of the Fermi level the density of states, per eV and atom and averaged over about 0.1 eV, is highest (1.66) at −0.70 eV. Within 1.5 eV of the Fermi level it is lowest (0.57) at +0.80 eV."]}, "run_times": {"this_property": ["Our DFT code, r²SCAN single point with density of states (4 atoms, 819 k-points, 4,896-point k-mesh for the density of states): 67 s on 4 vCPUs (Intel Xeon)."]}}